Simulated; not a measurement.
{"series": "XPS lines: Interstitial O, in a stack of amorphous SiO₂ between W(110) electrodes with 1.8 more O per nm², by its depth", "what_changes": "its depth. The atom with the hole differs too, as each member says", "about": "These values are gathered from the members' own records, and the series may have further members that aren't given here. A pair of members is compared in the methods that have both. The methods disagree on it if two put it in opposite orders, each by more than any stated margin, and it's otherwise too close to tell if one is within that margin. Signs are counted likewise. A percentage is null where the mean size is within the margin. Agreement between methods doesn't show that they're right.", "quantities": [{"quantity": "the added atom's O 1s binding energy from the Fermi level, in eV", "methods_and_checks": ["XPS binding energies by ΔSCF in VASP 6.6.1, with plane waves to 420 eV and PAW potentials, in the meta-GGA r²SCAN, the meta-GGA LAK and the GGA PBEsol, each self-consistent. A binding energy is the total energy with one core electron taken from one atom, less the ground state's, with the atoms held. The valence electrons relax about the hole. The hole is spherical and has no spin, and the other core electrons are frozen, so there are no multiplets, spin–orbit splittings, satellites or widths. The structures were relaxed beforehand in our DFT code's r²SCAN. The runs have the one k-point (¼, ¼, 0), 0.2 eV of Gaussian smearing and no spin. The electron goes to the Fermi level, so the cell stays neutral. The hole's periodic images are removed by this study's own model of a Gaussian charge between grounded plates, with the oxide's calculated optical permittivity. The metal's electrons screen the hole, partly on its own atom, whose gain is counted in the bands within about 1 eV of the Fermi level. Holes are made only in the metal and within about 5.5 Å of it, since in so small a cell a further one and its images can pull the oxide's conduction band down to the Fermi level. The defect has the lowest form that a search found near its site, from starts that were built by rule or proposed by learned potentials. It's named as it was built, and its bonds show what it became. Only a few of the added and near atoms have a hole. Most near ones were picked for a bond to an added atom or for the largest change of their potential in our DFT code, so they aren't typical. The Fermi level sets its charge. Its own images are removed by that model too, with the static permittivity and a charge that is fitted to the far atoms' levels. Each binding energy is calculated as a difference from the same line in a gas, and put on an absolute scale by the measured O 1s at 539.9 eV in H₂O (as given in Huang, J. Chem. Theory Comput., 20, 7990, 2024). A shift uses no measured value. Against measurements, this study's HSE06 values (r²SCAN's at metals) were off on average by 0.32 eV (28.4%) in 55 shifts of atoms at interfaces or defects (with the right sign in 50 of the 51 of 0.3 eV or more), 0.33 eV (12.1%) in 16 shifts between layers (with the right sign in 16 of the 16 of 0.3 eV or more) and 0.42 eV (42% of a typical shift of 1 eV) in 38 lines counted from another element's or from a metal's Fermi level. Our marks are 25% with nine right signs in ten for each of the first two groups, and 0.5 eV for the third. By those, the first misses. Without GeO₂'s values, whose miss led us to change Ge's PAW file, the first group was 0.29 eV (26.6%) off, and the first misses. 49 more measured values have no calculated one. A measured peak's assignment to a bonding is itself often inferred, and some were measured on another shell, as Ga's and Ge's 3d. Of the shifts in the first two groups, O's 12 were 0.50 eV (32.1%) off. As a test of the frozen core, HSE06's shifts between gas molecules were set against all-electron ΔSCF in PySCF: O 1s was, on average over 15 shifts, 0.02 eV (1%) off. Each value is one atom's, in one small model, and atoms of one bonding differ by a few tenths of an eV in a glass. The core is frozen but for the hole."], "members": [{"member": "interstitial O, 3.6 Å into the electrode from the electrode's outer plane at interface 1: O211, added, with bonds to six W", "r²SCAN": 532.06, "LAK": 531.85, "PBEsol": 532.36}, {"member": "interstitial O, 1.2 Å outside the electrode's outer plane at interface 1: O211, added, with bonds to three W", "r²SCAN": 530.43, "LAK": 530.33, "PBEsol": 530.71}], "agreement": {"margin": 0.1, "all methods": {"on_each_member's_sign": {"agree": 2, "disagree": 0}, "on_each_pair's_order": {"agree": 1, "disagree": 0}}, "LAK against r²SCAN": {"on_each_member's_sign": {"agree": 2, "disagree": 0}, "on_each_pair's_order": {"agree": 1, "disagree": 0}, "mean_difference": -0.155, "mean_absolute_difference_as_percent_of_the_mean_size": 0.0, "mean_absolute_difference_in_changes_between_members_as_percent_of_their_mean_size": 6.7}, "PBEsol against r²SCAN": {"on_each_member's_sign": {"agree": 2, "disagree": 0}, "on_each_pair's_order": {"agree": 1, "disagree": 0}, "mean_difference": 0.29, "mean_absolute_difference_as_percent_of_the_mean_size": 0.1, "mean_absolute_difference_in_changes_between_members_as_percent_of_their_mean_size": 1.2}}}, {"quantity": "the change that the defect makes in an atom's W 4f binding energy, in eV", "methods_and_checks": ["XPS binding energies by ΔSCF in VASP 6.6.1, with plane waves to 420 eV and PAW potentials, in the meta-GGA r²SCAN, the meta-GGA LAK and the GGA PBEsol, each self-consistent. A binding energy is the total energy with one core electron taken from one atom, less the ground state's, with the atoms held. The valence electrons relax about the hole. The hole is spherical and has no spin, and the other core electrons are frozen, so there are no multiplets, spin–orbit splittings, satellites or widths. The structures were relaxed beforehand in our DFT code's r²SCAN. The runs have the one k-point (¼, ¼, 0), 0.2 eV of Gaussian smearing and no spin. The electron goes to the Fermi level, so the cell stays neutral. The hole's periodic images are removed by this study's own model of a Gaussian charge between grounded plates, with the oxide's calculated optical permittivity. The metal's electrons screen the hole, partly on its own atom, whose gain is counted in the bands within about 1 eV of the Fermi level. Holes are made only in the metal and within about 5.5 Å of it, since in so small a cell a further one and its images can pull the oxide's conduction band down to the Fermi level. The defect has the lowest form that a search found near its site, from starts that were built by rule or proposed by learned potentials. It's named as it was built, and its bonds show what it became. Only a few of the added and near atoms have a hole. Most near ones were picked for a bond to an added atom or for the largest change of their potential in our DFT code, so they aren't typical. The Fermi level sets its charge. Its own images are removed by that model too, with the static permittivity and a charge that is fitted to the far atoms' levels. Each binding energy is calculated as a difference from the same line in a gas, and put on an absolute scale by the measured W 4f₇/₂ at 37.92 eV in W(CO)₆ (as given in Chen, Lawrence Berkeley Laboratory preprint LBL-11443, 1980). A shift uses no measured value. Against measurements, this study's HSE06 values (r²SCAN's at metals) were off on average by 0.32 eV (28.4%) in 55 shifts of atoms at interfaces or defects (with the right sign in 50 of the 51 of 0.3 eV or more), 0.33 eV (12.1%) in 16 shifts between layers (with the right sign in 16 of the 16 of 0.3 eV or more) and 0.42 eV (42% of a typical shift of 1 eV) in 38 lines counted from another element's or from a metal's Fermi level. Our marks are 25% with nine right signs in ten for each of the first two groups, and 0.5 eV for the third. By those, the first misses. Without GeO₂'s values, whose miss led us to change Ge's PAW file, the first group was 0.29 eV (26.6%) off, and the first misses. 49 more measured values have no calculated one. A measured peak's assignment to a bonding is itself often inferred, and some were measured on another shell, as Ga's and Ge's 3d. Of the shifts in the first two groups, W's 3 were 0.08 eV (22%) off, too small. As a test of the frozen core, HSE06's shifts between gas molecules were set against all-electron ΔSCF in PySCF: W 4f was, in one shift, 0.20 eV (5%) too large. Each value is one atom's, in one small model, and atoms of one bonding differ by a few tenths of an eV in a glass. The core is frozen but for the hole."], "members": [{"member": "interstitial O, 3.6 Å into the electrode from the electrode's outer plane at interface 1: W40, bonded to the added O, with bonds to ten W and one O", "r²SCAN": 0.21, "LAK": 0.23, "PBEsol": 0.17}, {"member": "interstitial O, 3.6 Å into the electrode from the electrode's outer plane at interface 1: W45, bonded to the added O, with bonds to ten W and one O", "r²SCAN": 0.25, "LAK": 0.27, "PBEsol": 0.23}, {"member": "interstitial O, 1.2 Å outside the electrode's outer plane at interface 1: W74, bonded to the added O, with bonds to eight W and two O", "r²SCAN": 0.38, "LAK": 0.4, "PBEsol": 0.34}], "agreement": {"margin": 0.1, "all methods": {"on_each_member's_sign": {"agree": 3, "disagree": 0}, "on_each_pair's_order": {"agree": 2, "disagree": 0, "too_close_to_tell": 1}}, "LAK against r²SCAN": {"on_each_member's_sign": {"agree": 3, "disagree": 0}, "on_each_pair's_order": {"agree": 2, "disagree": 0, "too_close_to_tell": 1}, "mean_difference": 0.02, "mean_absolute_difference_as_percent_of_the_mean_size": 7.1, "mean_absolute_difference_in_changes_between_members_as_percent_of_their_mean_size": 0.0}, "PBEsol against r²SCAN": {"on_each_member's_sign": {"agree": 3, "disagree": 0}, "on_each_pair's_order": {"agree": 2, "disagree": 0, "too_close_to_tell": 1}, "mean_difference": -0.0333, "mean_absolute_difference_as_percent_of_the_mean_size": 11.9, "mean_absolute_difference_in_changes_between_members_as_percent_of_their_mean_size": 11.8}}}]}